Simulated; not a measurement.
{"formula": "Cd3ZnTe4", "space_group": "P-43m", "property": "surface energy and band edges", "of": {"face": "(3 1 0)", "terminations": ["Cd (out of Cd2Te2), with Te at 1.10 Å, Cd2Te (out of Cd2Te2) at 2.04 Å, Te at 2.95 Å, Zn (out of CdZn) at 3.04 Å and Te at 3.13 Å beneath it as cut", "Cd (out of CdZn), with Te (out of Cd2Te2) at 1.06 Å, CdZn at 2.03 Å, Te at 2.11 Å, CdTe2 (out of Cd2Te2) at 3.04 Å and Te at 3.96 Å beneath it as cut"]}, "method": {"name": "r²SCAN+rVV10 on a slab", "program": "dft"}, "notes": ["The cut isn't flat, but goes round some atoms.", "The cut breaks 8.5 Cd–Te (2.82 Å) and 0.8 Zn–Te (2.66 Å) bonds per nm², for the two new faces together.", "The slab's two sides differ, so its energy and stress are their means, and any pair of numbers is in the order of the terminations.", "The slab is bare and stoichiometric. A learned potential (PET-OMat) chose its cut and starting positions, from which r²SCAN+rVV10 relaxed it, with its middle held.", "The values leave out spin–orbit coupling.", "The remaining notes are on the crystal's structure and ground state.", "The gap in r²SCAN+rVV10 is typically 20 to 30% too narrow, by our tests.", "With spin–orbit coupling a gap in r²SCAN+rVV10 is usually too narrow, so it needn't be nearer the real one than the gap without."], "caution": "Some of these results are doubtful; see the notes after them.", "structure": {"cell": {"a": 6.406}, "sites": [["Cd", "3c", 0, 0.5, 0.5], ["Zn", "1a", 0, 0, 0], ["Te", "4e", 0.2393, 0.2393, 0.2393]], "relaxed_in": "r²SCAN+rVV10", "starting_structure": "an ordered model of a disordered alloy, made by putting other elements into a structure from the Materials Project or the Crystallography Open Database and relaxing it with the learned potential PET-OMat", "slab": {"atoms": 48, "thickness_A": 12.2, "surface_cell": {"a": 6.41, "b": 20.26, "gamma": 90.0}}}, "values": {"mean_surface_energy_J_per_m2": null, "ionisation_energy_eV": null, "electron_affinity_eV": null}, "ground_state": {"method": "r²SCAN+rVV10", "program": "dft", "energy_above_hull_meV_per_atom": 8, "magnetic_order": "none"}, "notes_on_the_results": {"notes": ["More than 3.5 Å below the face, neighbouring atoms move 0.7 Å against each other as the slab relaxes, so it may no longer be a piece of this crystal. So its figures are unreliable, and none is given as a value."], "on_the_method": {"known_error": "None applies, since it gives no value."}}, "run_times": {"this_property": ["The learned potential PET-OMat, first guess at the structure, which DFT may not use (8 atoms): 7 s on 4 vCPUs (AMD EPYC).", "The learned potential PET-OMat, screening and relaxations of candidate slabs, 3 runs (at most 128 atoms): from 47 s (1 face) to 3.1 min (9 faces) on 16 vCPUs (AMD EPYC), summing to 5.7 min.", "r²SCAN+rVV10 single point, 6 runs (cell with vacuum): from 17 s (24 atoms, 16 k-points) to 71 s (72 atoms, 4 k-points) on 16 vCPUs (AMD EPYC), summing to 4.0 min.", "r²SCAN+rVV10 single point, 6 runs: from 9 s (8 atoms, 4×4×4 k-mesh) to 30 s (24 atoms, 4 k-points, cell with vacuum) on 4 vCPUs (AMD EPYC), summing to 1.8 min.", "r²SCAN+rVV10 relaxation in a fixed cell, 5 runs (cell with vacuum): from 14 s (16 atoms, 9 k-points, 6 steps) to 71 s (48 atoms, 3 k-points, 6 steps) on 16 vCPUs (AMD EPYC), summing to 3.0 min.", "r²SCAN+rVV10 single point with band energies, 2 runs (cell with vacuum): 27 s (24 atoms, 16 k-points, bands at 11 k-points) and 53 s (40 atoms, 12 k-points, bands at 14 k-points) on 16 vCPUs (AMD EPYC).", "r²SCAN+rVV10 single point with band energies, 2 runs (8 atoms, bands at 1 k-point): 7 s (32 k-points) and 10 s (54 k-points) on 4 vCPUs (AMD EPYC).", "HSE06 single point with band energies (8 atoms, 54 k-points, bands at 1 k-point): 36 s on 16 vCPUs (AMD EPYC).", "HSE06 single point, 2 runs (4 k-points, cell with vacuum): 2.0 min (16 atoms) and 10 min (24 atoms) on 16 vCPUs (AMD EPYC).", "Together these used 7.3 vCPU-hours.", "These runs were for 3 cuts of its faces together."]}}